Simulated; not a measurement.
{"formula": "Li3Cu4SnO8", "space_group": "C2/m", "property": "band gap", "method": {"name": "HSE06, without phonons or spin–orbit coupling", "program": "dft", "known_error": "In our tests HSE06 left no gap in two magnets that are measured to have one of about 1 eV or more."}, "notes": ["The calculation keeps the crystal's symmetry, so it could miss a gap that needs orbitals or charges to order, or atoms to pair.", "The remaining notes are on the crystal's structure and ground state.", "Without a U, r²SCAN can turn an insulating oxide or halide with moments into a metal.", "r²SCAN can give a metal moments that are too large, or that the real one lacks, and can choose the wrong order."], "caution": "The crystal's structure or ground state is in some doubt; see the notes after the results.", "structure": {"cell": {"a": 10.945, "b": 5.725, "c": 5.731, "beta": 120.13}, "sites": [["Li", "2a", 0, 0, 0], ["Li", "4f", 0.25, 0.25, 0.5], ["Cu", "2b", 0, 0.5, 0], ["Cu", "2c", 0, 0, 0.5], ["Cu", "4e", 0.25, 0.25, 0], ["Sn", "2d", 0, 0.5, 0.5], ["O", "4i", 0.2025, 0, 0.7374], ["O", "4i", 0.28, 0, 0.2507], ["O", "8j", 0.0257, 0.2639, 0.2588]], "relaxed_in": "r²SCAN", "starting_structure": "a calculated one from the Materials Project"}, "values": {"band_gap_eV": 0.0, "sizes_of_the_largest_moments_within_atomic_spheres_μB": {"Cu": 0.75, "O": 0.12}}, "ground_state": {"method": "r²SCAN", "program": "dft", "energy_above_hull_meV_per_atom": 53, "band_gap_eV": 0.0, "band_gap_with_spin_orbit_eV": 0.0, "magnetic_order": "antiferromagnetic", "kind_of_order_is_decided_in_this_method": false}, "notes_on_the_results": {"notes": ["The remaining notes are on the crystal's structure and ground state.", "The magnetic order is undecided, since the lowest states are too close to rank with confidence.", "In its magnetic order, a distortion shifts atoms by up to 0.01 Å, which is averaged out in the structure that is given."]}, "run_times": {"this_property": ["HSE06 single point with band energies, 2 runs (32 atoms, 75 k-points, bands at 10 k-points, spin-polarised): 3.7 to 4.4 min each on 32 vCPUs (Intel Xeon).", "PBEsol+U single point, 2 runs (32 atoms, 8 k-points, spin-polarised): 24 to 27 s each on 4 vCPUs (Intel Xeon).", "PBEsol+U search for the lowest filling of the orbitals (32 atoms, 8 k-points, spin-polarised, light settings): 2.4 min on 4 vCPUs (Intel Xeon).", "Together these used 4.5 vCPU-hours."]}}